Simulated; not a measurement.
{"formula": "CsNaCoCl4", "space_group": "P2_1/m", "property": "altermagnetism and spin splitting", "method": {"name": "r²SCAN+U+rVV10 (U = 2.3 eV on Co)", "program": "dft", "known_error": "Its classing of a given order agreed with a second analysis for all 137 antiferromagnets in our tests, so it is as sure as the calculated order and structure."}, "notes": ["These values belong to the calculated collinear order, which may well not be the real one, and another order would have others.", "In the calculated order, spins are opposed in half of the Co–Co pairs at 5.32 Å and in half at 5.97 Å. The real crystal's pattern can be another.", "The remaining notes are on the crystal's structure and ground state.", "In our tests on five chlorides and bromides, the gap in r²SCAN with a U was up to 1.5 eV too narrow.", "r²SCAN+U+rVV10 can choose the wrong magnetic order, or give one to a crystal that really has none."], "values": {"is_altermagnet": false, "largest_spin_moment_within_a_sphere_μB": 2.56}, "structure": {"cell": {"a": 6.514, "b": 6.978, "c": 9.195, "beta": 109.31}, "sites": [["Cs", "2e", 0.2441, 0.25, 0.4373], ["Na", "2e", 0.2865, 0.25, 0.9537], ["Co", "2e", 0.7137, 0.25, 0.8283], ["Cl", "2e", 0.8883, 0.25, 0.651], ["Cl", "2e", 0.9527, 0.25, 0.0686], ["Cl", "4f", 0.48, -0.0022, 0.7906]], "relaxed_in": "r²SCAN+U+rVV10 (U = 2.3 eV on Co)", "starting_structure": "a calculated one from the Alexandria database"}, "ground_state": {"method": "r²SCAN+U+rVV10", "program": "dft", "energy_above_hull_meV_per_atom": 50, "magnetic_order": "antiferromagnetic"}, "notes_on_the_results": {"notes": ["It isn't an altermagnet, since a translation takes one spin's atoms to the other's, which makes the two spins' bands the same at every k-point. None of the orders that were searched is one."]}}